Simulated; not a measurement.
{"series": "OH on the dangling bonds in a stack of Al₂O₃ on Ga-terminated GaAs(001)", "what_changes": "the site", "about": "These values are gathered from the members' own records, and the series may have further members that aren't given here. A pair of members is compared in the methods that have both. The methods disagree on it if two put it in opposite orders, each by more than any stated margin, and it's otherwise too close to tell if one is within that margin. Signs are counted likewise. A percentage is null where the mean size is within the margin. Agreement between methods doesn't show that they're right.", "quantities": [{"quantity": "the binding energy against the free atoms or radicals, in eV, with the Fermi level at mid-gap in GaAs", "methods_and_checks": ["Plane-wave PAW DFT, with waves that fade out about a cutoff of 510 eV and end at 561, the one k-point (¼, ¼, ¼) and 0.01 eV of Gaussian smearing. The meta-GGA r²SCAN and the screened hybrid HSE06 each relaxed all the atoms, at a fixed lattice. The learned potential PET-MAD proposed the forms. Each defect is in its lowest held charge, and a group such as OH is whole unless a note says otherwise. A layer's band edges are calculated apart, in the same functional on a k-mesh, and lined up by the potential at its inner atoms. They are the bulk material's, and lack a thin layer's confinement, though a monolayer's are those of the lone sheet. A crystal's have r²SCAN's shift from spin–orbit coupling, which nothing else has, and a glass's lie in the tails of its bands. Against 10 measured activation energies of H₂'s reaction with dangling bonds and of the H's loss, with zero-point terms, HSE06 was 0.35 eV off on average (16% of their size). That missed our marks, but beat predicting no change between like cases. The others' mean misses were: HISS 0.36 eV (17%), r²SCAN 0.39 eV (18%). At the Si and Ge of a channel, its barriers counted from H₂ in the gas were on average 0.33 eV too low (21%), and its energies to free an H atom 0.48 eV too high (18%). Some of the measured barriers count from H₂ dissolved in the oxide, which could move that first error by 0.1 eV (6%) either way. Those are all in Si, SiGe, SiC or SiO₂, and no other material's, passivant's or step's energy was checked. r²SCAN's anharmonic X–H stretches were on average 2.6% from 12 measured ones, some of them on free surfaces. That failed our check, as it did no better between like cases than predicting no change. Against 10 measured levels of dangling bonds at Si and SiC under SiO₂, HSE06 was 0.58 eV off on average (28% of the gap). That failed our check, as it did no better between like cases than predicting no change. On Si its +1/0 levels were on average 0.31 eV too low (28%), and its 0/−1 levels 0.13 eV too high (12%). On SiC those of a C adatom over a second-layer C, which may not be the measured centre, were 2.01 eV too high (62%). Against 46 measured levels of main-group defects in bulk crystals, placed in the middle of such stacks' channels, HSE06 gave a value for 43, and was 0.13 eV off on average (7% of the gap). That missed our marks, but beat predicting no change between like cases. Against 24 measured levels of transition metals placed likewise, HSE06 was 0.18 eV off on average (13% of the gap). That passed our check. Against 9 measured levels in insulators, which are less surely assigned, HSE06 gave a value for 7, and was 0.54 eV off on average (8% of the insulator's calculated gap), mostly too low. That missed our marks, but beat predicting no change between like cases. Against 36 measured valence offsets at insulators, HSE06 was 0.73 eV off on average (36% of their size), mostly too low. That missed our marks, but beat predicting no change between like cases. HSE06's isotropic hyperfine couplings were a median of 22% from 9 measured ones. That missed our marks, but beat predicting no change between like cases. For Al₂O₃ on Ga-terminated GaAs(001), the HSE06 barrier for holes from GaAs into amorphous Al₂O₃, as a mean over its interfaces, is 0.04 eV (1%) under the median of 3 laboratories' measurements, which span 0.7 eV. For Al₂O₃ on Ga-terminated GaAs(001), the HSE06 barrier for electrons from the valence edge of GaAs into amorphous Al₂O₃, as a mean over its interfaces, is 0.83 eV (24%) under the median of 2 laboratories' measurements. "], "members": [{"member": "a dangling bond on Ga, backed by two As and one O, at H115, 0.7 Å into the GaAs from interface 1, the upper cation-terminated (001) face of GaAs under Al₂O₃", "note": "At mid-gap HSE06 has the charge +1 when bare, and 0 with the passivant. The stack was built round an H atom at this site, so a larger passivant may have less room than one that was there as the insulator grew. In HSE06 the passivant isn't only a cap, as it also bonds to other atoms: in charge 0, Al181. Such a charge's energies aren't those of one bond. Bare: In charge +1 the atoms ended in different forms in HSE06 and r²SCAN, so part of their difference is one of structure. With the passivant: In charge 0 the atoms ended in different forms in HSE06 and r²SCAN, so part of their difference is one of structure.", "HSE06": 4.19, "HISS": 4.35, "r²SCAN": 4.51}, {"member": "a dangling bond on Ga, backed by two As and one O, at H121, 0.5 Å into the GaAs from interface 2, the lower cation-terminated (001) face of GaAs under Al₂O₃", "note": "At mid-gap HSE06 has the charge +1 when bare, and 0 with the passivant. The stack was built round an H atom at this site, so a larger passivant may have less room than one that was there as the insulator grew.", "HSE06": 3.93, "HISS": 4.06, "r²SCAN": 4.22}], "agreement": {"margin": 0.05, "all methods": {"on_each_member's_sign": {"agree": 2, "disagree": 0}, "on_each_pair's_order": {"agree": 1, "disagree": 0}}, "HISS against HSE06": {"on_each_member's_sign": {"agree": 2, "disagree": 0}, "on_each_pair's_order": {"agree": 1, "disagree": 0}, "mean_difference": 0.145, "mean_absolute_difference_as_percent_of_the_mean_size": 3.6, "mean_absolute_difference_in_changes_between_members_as_percent_of_their_mean_size": 11.5}, "r²SCAN against HSE06": {"on_each_member's_sign": {"agree": 2, "disagree": 0}, "on_each_pair's_order": {"agree": 1, "disagree": 0}, "mean_difference": 0.305, "mean_absolute_difference_as_percent_of_the_mean_size": 7.5, "mean_absolute_difference_in_changes_between_members_as_percent_of_their_mean_size": 11.5}}}, {"quantity": "the energy that passivation takes up, in eV, with atoms exchanged with their elements and the Fermi level at mid-gap in GaAs", "methods_and_checks": ["Plane-wave PAW DFT, with waves that fade out about a cutoff of 510 eV and end at 561, the one k-point (¼, ¼, ¼) and 0.01 eV of Gaussian smearing. The meta-GGA r²SCAN and the screened hybrid HSE06 each relaxed all the atoms, at a fixed lattice. The learned potential PET-MAD proposed the forms. Each defect is in its lowest held charge, and a group such as OH is whole unless a note says otherwise. A layer's band edges are calculated apart, in the same functional on a k-mesh, and lined up by the potential at its inner atoms. They are the bulk material's, and lack a thin layer's confinement, though a monolayer's are those of the lone sheet. A crystal's have r²SCAN's shift from spin–orbit coupling, which nothing else has, and a glass's lie in the tails of its bands. Against 10 measured activation energies of H₂'s reaction with dangling bonds and of the H's loss, with zero-point terms, HSE06 was 0.35 eV off on average (16% of their size). That missed our marks, but beat predicting no change between like cases. The others' mean misses were: HISS 0.36 eV (17%), r²SCAN 0.39 eV (18%). At the Si and Ge of a channel, its barriers counted from H₂ in the gas were on average 0.33 eV too low (21%), and its energies to free an H atom 0.48 eV too high (18%). Some of the measured barriers count from H₂ dissolved in the oxide, which could move that first error by 0.1 eV (6%) either way. Those are all in Si, SiGe, SiC or SiO₂, and no other material's, passivant's or step's energy was checked. r²SCAN's anharmonic X–H stretches were on average 2.6% from 12 measured ones, some of them on free surfaces. That failed our check, as it did no better between like cases than predicting no change. Against 10 measured levels of dangling bonds at Si and SiC under SiO₂, HSE06 was 0.58 eV off on average (28% of the gap). That failed our check, as it did no better between like cases than predicting no change. On Si its +1/0 levels were on average 0.31 eV too low (28%), and its 0/−1 levels 0.13 eV too high (12%). On SiC those of a C adatom over a second-layer C, which may not be the measured centre, were 2.01 eV too high (62%). Against 46 measured levels of main-group defects in bulk crystals, placed in the middle of such stacks' channels, HSE06 gave a value for 43, and was 0.13 eV off on average (7% of the gap). That missed our marks, but beat predicting no change between like cases. Against 24 measured levels of transition metals placed likewise, HSE06 was 0.18 eV off on average (13% of the gap). That passed our check. Against 9 measured levels in insulators, which are less surely assigned, HSE06 gave a value for 7, and was 0.54 eV off on average (8% of the insulator's calculated gap), mostly too low. That missed our marks, but beat predicting no change between like cases. Against 36 measured valence offsets at insulators, HSE06 was 0.73 eV off on average (36% of their size), mostly too low. That missed our marks, but beat predicting no change between like cases. HSE06's isotropic hyperfine couplings were a median of 22% from 9 measured ones. That missed our marks, but beat predicting no change between like cases. For Al₂O₃ on Ga-terminated GaAs(001), the HSE06 barrier for holes from GaAs into amorphous Al₂O₃, as a mean over its interfaces, is 0.04 eV (1%) under the median of 3 laboratories' measurements, which span 0.7 eV. For Al₂O₃ on Ga-terminated GaAs(001), the HSE06 barrier for electrons from the valence edge of GaAs into amorphous Al₂O₃, as a mean over its interfaces, is 0.83 eV (24%) under the median of 2 laboratories' measurements. "], "members": [{"member": "a dangling bond on Ga, backed by two As and one O, at H115, 0.7 Å into the GaAs from interface 1, the upper cation-terminated (001) face of GaAs under Al₂O₃", "note": "At mid-gap HSE06 has the charge +1 when bare, and 0 with the passivant. The stack was built round an H atom at this site, so a larger passivant may have less room than one that was there as the insulator grew. In HSE06 the passivant isn't only a cap, as it also bonds to other atoms: in charge 0, Al181. Such a charge's energies aren't those of one bond. Bare: In charge +1 the atoms ended in different forms in HSE06 and r²SCAN, so part of their difference is one of structure. With the passivant: In charge 0 the atoms ended in different forms in HSE06 and r²SCAN, so part of their difference is one of structure.", "HSE06": -3.8, "HISS": -4.12, "r²SCAN": -4.06}, {"member": "a dangling bond on Ga, backed by two As and one O, at H121, 0.5 Å into the GaAs from interface 2, the lower cation-terminated (001) face of GaAs under Al₂O₃", "note": "At mid-gap HSE06 has the charge +1 when bare, and 0 with the passivant. The stack was built round an H atom at this site, so a larger passivant may have less room than one that was there as the insulator grew.", "HSE06": -3.54, "HISS": -3.83, "r²SCAN": -3.77}], "agreement": {"margin": 0.05, "all methods": {"on_each_member's_sign": {"agree": 2, "disagree": 0}, "on_each_pair's_order": {"agree": 1, "disagree": 0}}, "HISS against HSE06": {"on_each_member's_sign": {"agree": 2, "disagree": 0}, "on_each_pair's_order": {"agree": 1, "disagree": 0}, "mean_difference": -0.305, "mean_absolute_difference_as_percent_of_the_mean_size": 8.3, "mean_absolute_difference_in_changes_between_members_as_percent_of_their_mean_size": 11.5}, "r²SCAN against HSE06": {"on_each_member's_sign": {"agree": 2, "disagree": 0}, "on_each_pair's_order": {"agree": 1, "disagree": 0}, "mean_difference": -0.245, "mean_absolute_difference_as_percent_of_the_mean_size": 6.7, "mean_absolute_difference_in_changes_between_members_as_percent_of_their_mean_size": 11.5}}}]}